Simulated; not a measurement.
{"formula": "Ca3Fe2Cu2As4", "space_group": "P2/c", "property": "magnetic ground state among collinear orders", "method": {"name": "r²SCAN", "program": "dft", "known_error": "On metals of V to Ni other than oxides and halides in our tests, it told rightly whether a magnet has a net moment or is an antiferromagnet in 82 of 96, made strong magnets' net moments 14% too large on average, and gave moments to 13 of 22 that have no magnetic order. Its competing phases and elements may have used any of our builds. Put on one zero, their energies agreed within 0.13 meV per atom in nine of ten, but about one magnetic run in fifty ended in another state."}, "notes": ["The moments are spins alone, and a site's is that within a sphere whose radius is about 0.4 of its atom's shortest bond.", "r²SCAN puts the magnetic metals Cr, Fe and Co too low in energy beside many of their compounds, so one that has been made can seem unstable, most of all where that element is among its competing phases.", "Plain r²SCAN's moments in the antiferromagnetic metals that we tested were about right where the measured ones are large, but 1 to 2 μB too high where those are about 2 μB or less. Plain r²SCAN also gives moments, small or large, to many metals that have no magnetic order."], "caution": "Some of these results are doubtful; see the notes after them.", "structure": {"cell": {"a": 15.048, "b": 4.094, "c": 7.075, "beta": 90.72}, "sites": [["Ca", "2e", 0, 0.2502, 0.25], ["Ca", "4g", 0.2701, 0.2403, 0.2571], ["Fe", "4g", 0.4497, 0.2286, 0.593], ["Cu", "4g", 0.1363, 0.2512, 0.9204], ["As", "4g", 0.1333, 0.2496, 0.5868], ["As", "4g", 0.3899, 0.2713, 0.9281]], "relaxed_in": "r²SCAN", "starting_structure": "a calculated one from the Alexandria database"}, "values": {"magnetic_order": "antiferromagnetic", "kind_of_order_is_decided_in_this_method": true, "net_moment_μB_per_formula_unit": 0.0, "site_moments_μB": {"Fe": [3.1, -3.1]}, "list_of_orders": [{"order": "the ground state's order (spins opposed in 1/3 of the Fe–Fe pairs at 2.81 Å, 2/3 at 4.95 Å and 2/3 at 13.81 Å)", "energy_meV_per_magnetic_atom": -138}, {"order": "spins opposed in 1/3 of the Fe–Fe pairs at 2.81 Å, all at 4.95 Å and 2/3 at 13.81 Å", "energy_meV_per_magnetic_atom": -116}, {"order": "spins opposed in 1/3 of the Fe–Fe pairs at 2.81 Å, all at 4.95 Å and 1/3 at 13.81 Å", "energy_meV_per_magnetic_atom": -114}, {"order": "spins opposed in 2/3 of the Fe–Fe pairs at 2.81 Å, none at 4.95 Å and 1/3 at 13.81 Å", "energy_meV_per_magnetic_atom": -103}, {"order": "parallel spins", "energy_meV_per_magnetic_atom": 0}, {"order": "spins opposed in all of the Fe–Fe pairs at 2.81 Å, all at 4.95 Å and all at 13.81 Å", "energy_meV_per_magnetic_atom": 102}]}, "ground_state": {"method": "r²SCAN", "program": "dft", "energy_above_hull_meV_per_atom": 8}, "notes_on_the_results": {"notes": ["By their coarse meshes of k-points, the list's energies can be several meV off.", "The crystal's relaxation began in space group P-3m1 with 11 atoms in the primitive cell, and didn't keep that symmetry.", "Spins are parallel out to 2.75 Å, and opposed in all of the Fe–Fe pairs at 3.00 Å and in none at 4.00 Å. The spins form (110) layers 1.8 to 2.1 Å apart, two up and two down.", "This is the lowest state found from ten collinear starts. The list's distances and energies, per Fe, are from rougher runs with fewer k-points, on the structure relaxed from parallel spins. With the two compared states relaxed and with the full k-points, this state lies 173 meV per Fe below parallel spins. The list leaves out further states, from −101 up."]}}